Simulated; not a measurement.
{"formula": "LiSmP4O12", "space_group": "C2/c", "property": "electronic permittivity and Born charges", "method": {"name": "HSE06 perturbation theory, with the ions held, on the structure from r²SCAN", "program": "our DFT code", "known_error": "In our tests of HSE06 on 19 crystals without moments, the electronic permittivity was typically 2% from the measured one, and at worst 35% too low, but no tested crystal had 4f in the core."}, "notes": ["The indices and the reflectance, at normal incidence, hold well below the gap and above the vibrations, and the polarisability is by Clausius and Mossotti's relation. A single permittivity is a mean over directions, and the single index and the reflectance follow from the mean electronic permittivity. The principal indices are listed lowest first, and the birefringence is their spread.", "Tensors have x along a and y in the plane of a and b, and a Born tensor is that of the atom at its site's listed position, with a row for each direction of the field. An element's sites are numbered in the structure's order.", "The structure's stability wasn't tested in HSE06.", "The remaining notes are on the crystal's structure and ground state.", "Sm is calculated as trivalent, with its 4f electrons held in the core, so their moment and levels are left out. Its PAW file is pslibrary's, regenerated with an added f projector that was set by agreement with VASP.", "Sm's empty 4f level may really lie below the conduction band, and narrow the gap.", "The gap in r²SCAN is usually too narrow, unless a real 4f level lies inside it."], "values": {"electronic_permittivity": 2.54, "refractive_index": 1.59, "principal_refractive_indices": [1.587, 1.593, 1.602], "birefringence": 0.015, "reflectance_below_the_gap": 0.052, "electronic_polarisability_Å3_per_formula_unit": 18.3, "electronic_permittivity_tensor": [[2.55, 0, 0.02], [0, 2.54, 0], [0.02, 0, 2.54]], "born_charges_e": [{"site": "Li", "mean": 1.1, "tensor": [[1.03, 0, -0.07], [0, 1.09, 0], [-0.05, 0, 1.19]]}, {"site": "Sm", "mean": 4.08, "tensor": [[4.17, 0, -0.31], [0, 3.88, 0], [-0.46, 0, 4.19]]}, {"site": "P1", "mean": 3.63, "tensor": [[3.65, 0.2, 0.77], [-0.02, 3.76, 0.4], [0.14, -0.35, 3.48]]}, {"site": "P2", "mean": 3.68, "tensor": [[3.68, 0.25, -0.09], [0.2, 3.84, -0.28], [0.68, 0, 3.52]]}, {"site": "O1", "mean": -1.58, "tensor": [[-2.18, -0.41, 0.2], [-0.29, -1.44, 0.05], [0.21, 0.12, -1.12]]}, {"site": "O2", "mean": -1.64, "tensor": [[-1.02, 0.04, -0.11], [0.05, -1.68, 0.61], [-0.19, 0.49, -2.23]]}, {"site": "O3", "mean": -1.61, "tensor": [[-1.06, -0.09, -0.13], [-0.16, -1.7, 0.64], [0.03, 0.7, -2.06]]}, {"site": "O4", "mean": -1.57, "tensor": [[-2.29, -0.09, 0.57], [-0.11, -1.14, -0.02], [0.4, -0.03, -1.29]]}, {"site": "O5", "mean": -1.72, "tensor": [[-1.09, -0.25, 0.07], [-0.35, -3.02, 0.39], [0.08, 0.23, -1.05]]}, {"site": "O6", "mean": -1.77, "tensor": [[-2.28, -0.44, -1.09], [-0.6, -1.11, -0.46], [-1.09, -0.26, -1.94]]}]}, "structure": {"cell": {"a": 16.391, "b": 7.043, "c": 9.709, "beta": 126.25}, "sites": [["Li", "4e", 0, 0.2042, 0.25], ["Sm", "4e", 0, 0.7017, 0.25], ["P", "8f", 0.1379, 0.0554, 0.1624], ["P", "8f", 0.1476, 0.3455, 0.5967], ["O", "8f", 0.065, 0.0047, 0.2022], ["O", "8f", 0.0724, 0.408, 0.4164], ["O", "8f", 0.1138, 0.2193, 0.0475], ["O", "8f", 0.1294, 0.3858, 0.7266], ["O", "8f", 0.1585, 0.1208, 0.5844], ["O", "8f", 0.2442, 0.083, 0.3443]], "relaxed_in": "r²SCAN", "starting_structure": "a measured one from the Crystallography Open Database"}, "ground_state": {"method": "r²SCAN", "program": "our DFT code", "energy_above_hull_meV_per_atom": 0, "magnetic_order_without_4f_moments": "none"}, "run_times": {"this_property": ["Our DFT code, HSE06 single point (36 atoms, 8 k-points): 69 s on 16 vCPUs (AMD EPYC).", "Our DFT code, HSE06 DFPT permittivity and Born charges with their ground state (36 atoms, 8 k-points): 7.7 min on 16 vCPUs (AMD EPYC).", "Together these used 2.4 vCPU-hours."]}}